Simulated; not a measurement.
{"step": "SiI3CH3* → CH3* + SiI3*", "face": "PtSi(011)", "about": "Part of a network of reactions for the thermal atomic layer deposition of PtSi on itself. The slab was cut from the crystal at rev-vdW-DF2's lattice (a = 5.657, b = 3.626, c = 5.967 Å), and is 8.2 Å thick, with its lowest 50% of atoms held and Si outermost. In rev-vdW-DF2 it had the lowest surface energy of 37 endings of 9 low-index faces that aren't polar, each in its smallest cell, at chemical potentials midway between those of the film's equilibria with its two neighbouring solids. In rev-vdW-DF2's tests of this slab with Cl, CO and an adatom, a finer k-mesh than the energies' moved an energy of adsorption by up to 0.02 eV (1.4%), and more held layers by 0.11 eV (9.7%), where the percentages are of those energies' mean size.", "method": "Plane-wave PAW DFT in our DFT code. rev-vdW-DF2 made the structures and vibrations, from starts that learned potentials proposed, and r²SCAN+rVV10, optB88-vdW and RPBE are single points on those structures. optB88-vdW is close kin to rev-vdW-DF2, so their agreement shows little, and RPBE has no dispersion, so it binds large fragments too weakly. A star marks what is adsorbed. Each fragment is alone in its cell on a clean face, where a film that grows is crowded and rough. Energies are electronic, with no zero-point energy unless they say so. The slab is Pt48Si48, with its lowest 48 atoms held, in a cell of 1.58 nm² by 27.5 Å, with a dipole correction. Its k-mesh is 2×2 shifted for structures and 2×2 shifted for energies, which are extrapolated from a Gaussian smearing of 0.2 eV. Each energy had a search for lower electronic states. rev-vdW-DF2's also tested for a magnet, and the other methods have spin only where it found one. Wavenumbers are with the slab held still, so by the reduced mass the stretch of a bond to one of its atoms is too low, by up to about half where that atom is much the lighter. Reactants and products are each at their lowest found, and apart, from runs that aren't among those timed here. For a metal complex that any cycle doses, a whole silane, H2, O2, O3 and N2O, that is only among the forms in which it lands from the gas. Free molecules and solids were relaxed in rev-vdW-DF2 too, in cells and meshes of their own, and each method has one cutoff for them and the slab. Atoms count as bonded within 1.22 times the sum of their covalent radii plus 0.1 Å, and hollows of different stacking aren't told apart.", "search": "The learned potential PET-MAD began 36 scans and 80 guesses with the bonds half made, and refined the lowest. Another learned potential climbed from 32 copies of the lowest tops. DFT tried 3 of the lowest paths, and a lower one may exist. Moves between sites and conformers are taken to be faster than the step. One calculator jumped between all these structures, which is the likely cause of any warning on its trajectory's energy.", "known_errors": ["Against 15 barriers of small molecules on Ru, Rh, Ir and NiAl, derived from measurements (three are those of functionals that match molecular beams, one of them RPBE), the mean absolute error was 0.41 eV (46% of the mean size) in rev-vdW-DF2, 0.50 (55%) in r²SCAN+rVV10, 0.35 (39%) in optB88-vdW and 0.16 (18%) in RPBE. On average rev-vdW-DF2 put the 7 from the gas 0.56 eV (77%) too low, the 5 splittings on the surface 0.29 eV (31%) too low and the 3 recombinations 0.28 eV (22%) too high. In rev-vdW-DF2, 29 differences between them of over 0.2 eV (0.87 on average) were 58% off, and 86% had the right sign. So rev-vdW-DF2 missed our pass mark (0.2 eV and 25%, with differences under 50% off and 85% right in sign). RPBE met it. Trends between faces are barely tested. No measured case had a halogen, a precursor or a large ligand, or was on Mo or a silicide.", "A random 162 steps were searched again on PET-MAD alone, about three times as hard and from another seed. In rev-vdW-DF2 its top was over 0.1 eV lower (about 14% of a typical barrier) in 24, and that much higher in 11. Only 10 of the lower ones were converged saddles that lead to the products, and those were at most 0.5 eV lower.", "As a test of the program alone, VASP made r²SCAN+rVV10 single points on the same structures for 1099 steps of smaller fragments without spin. Its barriers differed from our DFT code's by a mean 0.004 eV (0.6% of their mean size), and by at most 0.03."], "outcome": "On the lowest proposed path DFT couldn't converge this step's saddle, so the barrier is only an estimate, which may be too high or too low. The top is no stationary point: DFT relaxed it with its reacting coordinates held where PET-MAD's path was highest, and with springs on any other bond within the adsorbate that was about to part. Its distances from the slab were held too, as a first relaxation slid away from that point or was otherwise unsound. ", "reaction_energy_eV": {"rev-vdW-DF2": -1.42, "r²SCAN+rVV10": -1.67, "optB88-vdW": -1.36, "RPBE": -1.37, "range": "0.31 eV, 21% of their mean size (0.31 eV without RPBE)", "signs": "agree"}, "in_rev-vdW-DF2": {"apart": {"SiI3CH3*": "no bond to the slab", "CH3*": "C to 1 Si", "SiI3*": "Si to 1 Si"}, "at_the_top": {"bonds_to_the_slab_Å": {"I6–Si(s)": [3.03]}, "own_bonds_Å": {"C1–H2": 1.09, "C1–H3": 1.09, "C1–H4": 1.09, "C1–Si5": 2.4, "Si5–I6": 2.56, "Si5–I7": 2.47, "Si5–I8": 2.47}, "bader_charge_e": 0.01, "bader_charges_e": {"C1": -0.31, "H2": 0.07, "H3": 0.06, "H4": 0.07, "Si5": 1.23, "I6": -0.32, "I7": -0.4, "I8": -0.39}, "work_function_eV": {"clean": 5.07, "with_it": 4.69}, "largest_move_of_a_slab_atom_Å": 0.12, "wavenumbers_cm-1": "376i 6 11 13 17 27 32 62 64 97 124 188 199 246 336 383 766 807 870 1327 1357 2982 3151 3153", "structure_Å": "C1 0.00 0.00 2.45; H2 0.01 -0.86 3.12; H3 0.96 0.35 2.09; H4 -0.90 0.16 1.86; Si5 -0.38 1.98 3.76; I6 1.37 3.56 2.77; I7 0.03 1.77 6.19; I8 -2.61 2.94 3.27; Si(s) 1.45 2.63 -0.12"}}, "notes": ["SiI3CH3* is taken as it lands from the gas, with no full bond from its Si to the slab. A form with one may be much lower, and may be the one in which it lands on another face.", "Past the top further bonds part, to give CH3* + SiI2* + I*, so the path doesn't end at the equation's products, and any backward rate follows only from detailed balance.", "In RPBE the reactant lies above the free molecule at this structure, so that method's rates here mean little."], "doubts": ["Some of these results are doubtful; see the notes after them."], "notes_on_the_results": {"doubts": ["SiI3* has a pose 0.46 eV lower in rev-vdW-DF2 that counts as broken, though its Si–I distance is only 3.31 Å, so its energy depends on where a bond is taken to end."]}, "run_times": ["a search for a fragment's poses with the learned potential PET-MAD (104 atoms): 485 s on 16 vCPUs (Intel Xeon).", "a search for a step's saddles with the learned potential PET-MAD (104 atoms): 3,729 s on 16 vCPUs (AMD EPYC).", "rev-vdW-DF2 search for a saddle and its ends in our DFT code, with the learned potential PET-MAD choosing the steps, 2 runs (104 atoms): 873 to 11,109 s each on 16 vCPUs (AMD EPYC).", "rev-vdW-DF2 relaxation of a slab in our DFT code (96 atoms): 43 s on 16 vCPUs (AMD EPYC).", "rev-vdW-DF2 single point on a slab in our DFT code, with a search for lower electronic states, 3 runs (96 to 104 atoms): 36 to 480 s each on 16 vCPUs (AMD EPYC, Intel Xeon).", "r²SCAN+rVV10 single point on a slab in our DFT code, with a search for lower electronic states, 2 runs (96 to 104 atoms): 139 to 231 s each on 16 vCPUs (AMD EPYC).", "optB88-vdW single point on a slab in our DFT code, with a search for lower electronic states, 2 runs (96 to 104 atoms): 39 to 119 s each on 16 vCPUs (AMD EPYC, Intel Xeon).", "RPBE single point on a slab in our DFT code, with a search for lower electronic states, 2 runs (96 to 104 atoms): 25 to 162 s each on 16 vCPUs (AMD EPYC, Intel Xeon).", "searches for saddles and their ends with a learned potential, and not DFT (104 atoms): 35 s on one shared H100.", "rev-vdW-DF2 relaxation of a held top in our DFT code, with the learned potential PET-MAD choosing the steps (104 atoms): 230 s on 16 vCPUs (Intel Xeon).", "rev-vdW-DF2 force constants of an adsorbate by finite differences in our DFT code, 2 runs (104 atoms): 1,050 to 2,163 s each on 16 vCPUs (Intel Xeon)."]}